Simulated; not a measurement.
{"material": "amorphous BeSrO₂ on 4H-SiC", "family": "amorphous insulators on GaN and silicon carbide", "design": {"channel": "4H-SiC", "host": "Sr", "guest": "Be", "share": 0.5, "nitrogen": 0}, "what": "one periodic stack of amorphous BeSrO₂ and 4H-SiC(0001), with two interfaces", "formula": "Be28Sr28C120H24O68Si120", "method": "Quenched from the melt with the learned potential PET-MAD, and partly relaxed in r²SCAN with the channel's inner planes held. The barriers use this stack's line-up, HSE06 edges for the channel, and dielectric-dependent PBE0 edges for the vibrating glass. The channel is two mirrored halves, whose backs are capped with hydrogen and face each other across a gap.", "check_against_measurements": {"summary": "Barriers for holes were compared with 18 photoemission values from three groups, mostly of simple oxides on GaN. A change of insulator within one group's values was 0.63 eV off, against 1.03 eV for predicting no change, but among the metal oxides alone it was hardly better than predicting no change. Barriers for electrons failed the same check (1.6 eV off, no better than no change), and oxynitrides, the interface's own dipole and the other properties are unchecked.", "properties": {"barrier for holes": {"bar": "missed, with an error in a change of 0.63 eV, where 0.5 was allowed and predicting no change gives 1.03", "least_change_taken_as_resolved": "0.65 eV"}}, "failed": {"barrier for electrons": "an error in a change of 1.63 eV, against a bar of 0.50 and 1.60 for predicting no change"}}, "known_limit": "Against 12 measured cases on GaN and SiC, ten of this method's conduction edges were within about 0.8 eV, as often high as low. MgO's was about 3 eV too low, and that of an oxide of Al and Ti 1.5 eV too high. So a change in the barrier for electrons between insulators was no better than predicting none.", "caveats": ["By our own rule, a cell is partly crystallised if its cations' strongest Bragg peak is over half a perfect crystal's. Glassy ones have 0.15 to 0.4 of it, and some lie between.", "The hybrid's gaps of these glasses can miss those of real films by about 2 eV either way. Silica's is 9.9 eV against a measured 8.9 (Afanas'ev and Stesmans, 2000), and MgO's barriers on GaN are 2.3 eV for holes and 0.1 for electrons, against a measured 1.2 and 2.8 (Supardan and colleagues, 2019)."], "quench_ps": 13.8, "partly_crystallised": false, "strongest_bragg_peak_of_the_cations": 0.214, "barriers_ev": {"electrons": -0.548, "holes": 3.054}, "r2scan_gap_at_one_k_point_ev": 2.089, "largest_force_left_ev_angstrom": 0.217, "structure_from_learned_potential": {"lattice_angstrom": [[9.228, 5.328, 0.0], [-9.228, 5.328, 0.0], [0.0, 0.0, 46.801]], "sites_fractional": [["Si", 0.0037, 0.4995, 0.5872], ["Si", 0.1701, 0.835, 0.5869], ["Si", 0.9977, 0.0015, 0.5846], ["Si", 0.1631, 0.3306, 0.5835], ["Si", 0.3351, 0.6711, 0.5856], ["Si", 0.3258, 0.1645, 0.5851], ["Si", 0.4932, 0.4963, 0.5878], ["Si", 0.6661, 0.8391, 0.5869], ["Si", 0.5049, 0.0082, 0.5839], ["Si", 0.668, 0.336, 0.5854], ["Si", 0.8372, 0.6691, 0.5887], ["Si", 0.8337, 0.1716, 0.5829], ["C", 0.1662, 0.6672, 0.5728], ["C", 0.3336, 0.0017, 0.5722], ["C", 0.1635, 0.1661, 0.5704], ["C", 0.3315, 0.5003, 0.5726], ["C", 0.5009, 0.8374, 0.5719], ["C", 0.498, 0.3329, 0.5732], ["C", 0.6657, 0.6667, 0.575], ["C", 0.8322, 0.0022, 0.5718], ["C", 0.669, 0.1723, 0.5703], ["C", 0.8366, 0.5031, 0.5738], ["C", 0.0009, 0.8345, 0.5733], ["C", 0.0008, 0.3359, 0.5709], ["Si", 0.1661, 0.6665, 0.5323], ["Si", 0.333, 1.0, 0.5318], ["Si", 0.1661, 0.1664, 0.531], ["Si", 0.3334, 0.5002, 0.532], ["Si", 0.5002, 0.8338, 0.5318], ["Si", 0.4997, 0.3335, 0.5323], ["Si", 0.6665, 0.6664, 0.5332], ["Si", 0.8329, 0.9999, 0.5316], ["Si", 0.6669, 0.1677, 0.5309], ["Si", 0.8343, 0.501, 0.5326], ["Si", 0.9999, 0.833, 0.5324], ["Si", 0.0003, 0.3343, 0.5311], ["C", 0.1667, 0.5, 0.5184], ["C", 0.3333, 0.8333, 0.5184], ["C", 0.1667, 1.0, 0.5184], ["C", 0.3333, 0.3333, 0.5184], ["C", 0.5, 0.6667, 0.5184], ["C", 0.5, 0.1667, 0.5184], ["C", 0.6667, 0.5, 0.5184], ["C", 0.8333, 0.8333, 0.5184], ["C", 0.6667, 1.0, 0.5184], ["C", 0.8333, 0.3333, 0.5184], ["C", 0.0, 0.6667, 0.5184], ["C", 0.0, 0.1667, 0.5184], ["Si", 0.1667, 0.5, 0.478], ["Si", 0.3333, 0.8333, 0.478], ["Si", 0.1667, 1.0, 0.478], ["Si", 0.3333, 0.3333, 0.478], ["Si", 0.5, 0.6667, 0.478], ["Si", 0.5, 0.1667, 0.478], ["Si", 0.6667, 0.5, 0.478], ["Si", 0.8333, 0.8333, 0.478], ["Si", 0.6667, 1.0, 0.478], ["Si", 0.8333, 0.3333, 0.478], ["Si", 0.0, 0.6667, 0.478], ["Si", 0.0, 0.1667, 0.478], ["C", 0.1667, 0.6667, 0.4645], ["C", 0.3333, 0.0, 0.4645], ["C", 0.1667, 0.1667, 0.4645], ["C", 0.3333, 0.5, 0.4645], ["C", 0.5, 0.8333, 0.4645], ["C", 0.5, 0.3333, 0.4645], ["C", 0.6667, 0.6667, 0.4645], ["C", 0.8333, 0.0, 0.4645], ["C", 0.6667, 0.1667, 0.4645], ["C", 0.8333, 0.5, 0.4645], ["C", 0.0, 0.8333, 0.4645], ["C", 0.0, 0.3333, 0.4645], ["Si", 0.1667, 0.6667, 0.4241], ["Si", 0.3333, 0.0, 0.4241], ["Si", 0.1667, 0.1667, 0.4241], ["Si", 0.3333, 0.5, 0.4241], ["Si", 0.5, 0.8333, 0.4241], ["Si", 0.5, 0.3333, 0.4241], ["Si", 0.6667, 0.6667, 0.4241], ["Si", 0.8333, 0.0, 0.4241], ["Si", 0.6667, 0.1667, 0.4241], ["Si", 0.8333, 0.5, 0.4241], ["Si", 0.0, 0.8333, 0.4241], ["Si", 0.0, 0.3333, 0.4241], ["C", 1.0, 0.5, 0.4108], ["C", 0.1667, 0.8333, 0.4108], ["C", 0.0, 0.0, 0.4108], ["C", 0.1667, 0.3333, 0.4108], ["C", 0.3333, 0.6667, 0.4108], ["C", 0.3333, 0.1667, 0.4108], ["C", 0.5, 0.5, 0.4108], ["C", 0.6667, 0.8333, 0.4108], ["C", 0.5, 1.0, 0.4108], ["C", 0.6667, 0.3333, 0.4108], ["C", 0.8333, 0.6667, 0.4108], ["C", 0.8333, 0.1667, 0.4108], ["Si", 1.0, 0.5, 0.3704], ["Si", 0.1667, 0.8333, 0.3704], ["Si", 0.0, 0.0, 0.3704], ["Si", 0.1667, 0.3333, 0.3704], ["Si", 0.3333, 0.6667, 0.3704], ["Si", 0.3333, 0.1667, 0.3704], ["Si", 0.5, 0.5, 0.3704], ["Si", 0.6667, 0.8333, 0.3704], ["Si", 0.5, 1.0, 0.3704], ["Si", 0.6667, 0.3333, 0.3704], ["Si", 0.8333, 0.6667, 0.3704], ["Si", 0.8333, 0.1667, 0.3704], ["C", 0.1667, 0.6667, 0.3569], ["C", 0.3333, 0.0, 0.3569], ["C", 0.1667, 0.1667, 0.3569], ["C", 0.3333, 0.5, 0.3569], ["C", 0.5, 0.8333, 0.3569], ["C", 0.5, 0.3333, 0.3569], ["C", 0.6667, 0.6667, 0.3569], ["C", 0.8333, 0.0, 0.3569], ["C", 0.6667, 0.1667, 0.3569], ["C", 0.8333, 0.5, 0.3569], ["C", 0.0, 0.8333, 0.3569], ["C", 0.0, 0.3333, 0.3569], ["H", 0.1667, 0.6667, 0.334], ["H", 0.3333, 0.0, 0.334], ["H", 0.1667, 0.1667, 0.334], ["H", 0.3333, 0.5, 0.334], ["H", 0.5, 0.8333, 0.334], ["H", 0.5, 0.3333, 0.334], ["H", 0.6667, 0.6667, 0.334], ["H", 0.8333, 0.0, 0.334], ["H", 0.6667, 0.1667, 0.334], ["H", 0.8333, 0.5, 0.334], ["H", 0.0, 0.8333, 0.334], ["H", 0.0, 0.3333, 0.334], ["Si", 0.0045, 0.5038, 0.0014], ["Si", 0.1658, 0.8337, 0.0023], ["Si", 0.0065, 0.0026, 0.9998], ["Si", 0.1676, 0.3373, 0.9994], ["Si", 0.3313, 0.673, 0.0001], ["Si", 0.3324, 0.1648, 0.0002], ["Si", 0.4978, 0.5014, 0.9989], ["Si", 0.6676, 0.8374, 0.997], ["Si", 0.5029, 0.0069, 0.9982], ["Si", 0.6651, 0.3349, 0.9994], ["Si", 0.8281, 0.6623, 0.9987], ["Si", 0.8411, 0.1752, 0.0001], ["C", 0.1669, 0.6695, 0.0152], ["C", 0.3347, 0.0014, 0.0139], ["C", 0.1695, 0.1707, 0.0133], ["C", 0.3342, 0.5047, 0.0124], ["C", 0.5024, 0.8388, 0.0119], ["C", 0.4983, 0.3342, 0.013], ["C", 0.6652, 0.6688, 0.0122], ["C", 0.8363, 0.0027, 0.0117], ["C", 0.6696, 0.1706, 0.0128], ["C", 0.8329, 0.4999, 0.0128], ["C", 0.9959, 0.8309, 0.0134], ["C", 0.0044, 0.3381, 0.0147], ["Si", 0.1668, 0.667, 0.0546], ["Si", 0.3342, 0.0004, 0.0539], ["Si", 0.1672, 0.1675, 0.0537], ["Si", 0.3336, 0.5008, 0.0533], ["Si", 0.5008, 0.8347, 0.053], ["Si", 0.4996, 0.3335, 0.0535], ["Si", 0.6664, 0.6674, 0.053], ["Si", 0.8336, 0.0, 0.053], ["Si", 0.6671, 0.1674, 0.0534], ["Si", 0.833, 0.4998, 0.0535], ["Si", 0.9984, 0.8323, 0.0537], ["Si", 0.0008, 0.334, 0.0542], ["C", 0.1667, 0.5, 0.0671], ["C", 0.3333, 0.8333, 0.0671], ["C", 0.1667, 1.0, 0.0671], ["C", 0.3333, 0.3333, 0.0671], ["C", 0.5, 0.6667, 0.0671], ["C", 0.5, 0.1667, 0.0671], ["C", 0.6667, 0.5, 0.0671], ["C", 0.8333, 0.8333, 0.0671], ["C", 0.6667, 1.0, 0.0671], ["C", 0.8333, 0.3333, 0.0671], ["C", 0.0, 0.6667, 0.0671], ["C", 0.0, 0.1667, 0.0671], ["Si", 0.1667, 0.5, 0.1076], ["Si", 0.3333, 0.8333, 0.1076], ["Si", 0.1667, 1.0, 0.1076], ["Si", 0.3333, 0.3333, 0.1076], ["Si", 0.5, 0.6667, 0.1076], ["Si", 0.5, 0.1667, 0.1076], ["Si", 0.6667, 0.5, 0.1076], ["Si", 0.8333, 0.8333, 0.1076], ["Si", 0.6667, 1.0, 0.1076], ["Si", 0.8333, 0.3333, 0.1076], ["Si", 0.0, 0.6667, 0.1076], ["Si", 0.0, 0.1667, 0.1076], ["C", 0.1667, 0.6667, 0.1211], ["C", 0.3333, 0.0, 0.1211], ["C", 0.1667, 0.1667, 0.1211], ["C", 0.3333, 0.5, 0.1211], ["C", 0.5, 0.8333, 0.1211], ["C", 0.5, 0.3333, 0.1211], ["C", 0.6667, 0.6667, 0.1211], ["C", 0.8333, 0.0, 0.1211], ["C", 0.6667, 0.1667, 0.1211], ["C", 0.8333, 0.5, 0.1211], ["C", 0.0, 0.8333, 0.1211], ["C", 0.0, 0.3333, 0.1211], ["Si", 0.1667, 0.6667, 0.1614], ["Si", 0.3333, 0.0, 0.1614], ["Si", 0.1667, 0.1667, 0.1614], ["Si", 0.3333, 0.5, 0.1614], ["Si", 0.5, 0.8333, 0.1614], ["Si", 0.5, 0.3333, 0.1614], ["Si", 0.6667, 0.6667, 0.1614], ["Si", 0.8333, 0.0, 0.1614], ["Si", 0.6667, 0.1667, 0.1614], ["Si", 0.8333, 0.5, 0.1614], ["Si", 0.0, 0.8333, 0.1614], ["Si", 0.0, 0.3333, 0.1614], ["C", 1.0, 0.5, 0.1747], ["C", 0.1667, 0.8333, 0.1747], ["C", 0.0, 0.0, 0.1747], ["C", 0.1667, 0.3333, 0.1747], ["C", 0.3333, 0.6667, 0.1747], ["C", 0.3333, 0.1667, 0.1747], ["C", 0.5, 0.5, 0.1747], ["C", 0.6667, 0.8333, 0.1747], ["C", 0.5, 1.0, 0.1747], ["C", 0.6667, 0.3333, 0.1747], ["C", 0.8333, 0.6667, 0.1747], ["C", 0.8333, 0.1667, 0.1747], ["Si", 1.0, 0.5, 0.2152], ["Si", 0.1667, 0.8333, 0.2152], ["Si", 0.0, 0.0, 0.2152], ["Si", 0.1667, 0.3333, 0.2152], ["Si", 0.3333, 0.6667, 0.2152], ["Si", 0.3333, 0.1667, 0.2152], ["Si", 0.5, 0.5, 0.2152], ["Si", 0.6667, 0.8333, 0.2152], ["Si", 0.5, 1.0, 0.2152], ["Si", 0.6667, 0.3333, 0.2152], ["Si", 0.8333, 0.6667, 0.2152], ["Si", 0.8333, 0.1667, 0.2152], ["C", 0.1667, 0.6667, 0.2287], ["C", 0.3333, 0.0, 0.2287], ["C", 0.1667, 0.1667, 0.2287], ["C", 0.3333, 0.5, 0.2287], ["C", 0.5, 0.8333, 0.2287], ["C", 0.5, 0.3333, 0.2287], ["C", 0.6667, 0.6667, 0.2287], ["C", 0.8333, 0.0, 0.2287], ["C", 0.6667, 0.1667, 0.2287], ["C", 0.8333, 0.5, 0.2287], ["C", 0.0, 0.8333, 0.2287], ["C", 0.0, 0.3333, 0.2287], ["H", 0.1667, 0.6667, 0.2515], ["H", 0.3333, 0.0, 0.2515], ["H", 0.1667, 0.1667, 0.2515], ["H", 0.3333, 0.5, 0.2515], ["H", 0.5, 0.8333, 0.2515], ["H", 0.5, 0.3333, 0.2515], ["H", 0.6667, 0.6667, 0.2515], ["H", 0.8333, 0.0, 0.2515], ["H", 0.6667, 0.1667, 0.2515], ["H", 0.8333, 0.5, 0.2515], ["H", 0.0, 0.8333, 0.2515], ["H", 0.0, 0.3333, 0.2515], ["Be", 0.1518, 0.6774, 0.865], ["Sr", 0.0752, 0.6157, 0.7299], ["O", 0.1522, 0.6947, 0.9207], ["O", 0.9896, 0.3548, 0.9206], ["O", 0.1778, 0.7545, 0.7736], ["Sr", 0.3782, 0.8949, 0.729], ["O", 0.7395, 0.8432, 0.6917], ["Sr", 0.6076, 0.5316, 0.787], ["O", 0.8603, 0.408, 0.7174], ["O", 0.8554, 0.9551, 0.7637], ["Sr", 0.8879, 0.5136, 0.9247], ["Be", 0.8703, 0.4427, 0.8619], ["O", 0.624, 0.923, 0.7947], ["Sr", 0.4543, 0.678, 0.929], ["Sr", 0.9585, 0.55, 0.8036], ["O", 0.1588, 0.3402, 0.9645], ["Be", 0.1167, 0.2577, 0.6799], ["O", 0.3432, 0.6802, 0.62], ["O", 0.2423, 0.5306, 0.7477], ["O", 0.6246, 0.0064, 0.7095], ["O", 0.0852, 0.2665, 0.7577], ["O", 0.8159, 0.5535, 0.7598], ["O", 0.85, 0.6723, 0.624], ["O", 0.4995, 0.4945, 0.9634], ["O", 0.0269, 0.514, 0.9664], ["O", 0.0932, 0.8292, 0.7067], ["O", 0.5453, 0.1492, 0.8462], ["Be", 0.5823, 0.0995, 0.6897], ["Be", 0.2311, 0.3704, 0.738], ["Be", 0.4942, 0.2666, 0.8449], ["Sr", 0.4733, 0.274, 0.6546], ["O", 0.6213, 0.4842, 0.6833], ["O", 0.0056, 0.1569, 0.8443], ["Be", 0.6507, 0.8222, 0.8167], ["Sr", 0.8591, 0.8473, 0.9333], ["O", 0.1393, 0.1391, 0.6663], ["Be", 0.1734, 0.69, 0.9537], ["O", 0.8031, 0.6348, 0.9634], ["Sr", 0.2584, 0.1262, 0.7168], ["Sr", 0.3026, 0.2965, 0.9261], ["O", 0.8693, 0.2059, 0.966], ["Be", 0.9093, 0.8972, 0.7892], ["O", 0.7786, 0.284, 0.7686], ["Be", 0.8844, 0.1785, 0.8565], ["O", 0.5023, 0.1868, 0.9184], ["Be", 0.1444, 0.4206, 0.7705], ["Sr", 0.8291, 0.0364, 0.6549], ["O", 0.1843, 0.8388, 0.6215], ["Sr", 0.2457, 0.1973, 0.7888], ["Be", 0.4386, 0.7439, 0.8558], ["O", 0.0431, 0.5145, 0.8737], ["Be", 0.4875, 0.1661, 0.9515], ["O", 0.6784, 0.1759, 0.6643], ["Be", 0.9959, 0.3225, 0.6318], ["Sr", 0.4869, 0.5556, 0.7169], ["O", 0.1398, 0.9484, 0.9192], ["Be", 0.7003, 0.213, 0.861], ["Sr", 0.3975, 0.9927, 0.8836], ["O", 0.1634, 0.83, 0.9672], ["O", 0.2914, 0.1582, 0.6194], ["O", 0.5122, 0.038, 0.9636], ["Be", 0.7976, 0.408, 0.7476], ["Sr", 0.3528, 0.6922, 0.793], ["O", 0.8341, 0.1939, 0.6184], ["O", 0.7927, 0.8182, 0.8128], ["Sr", 0.7237, 0.1531, 0.9257], ["Be", 0.6381, 0.4905, 0.9506], ["O", 0.6442, 0.3371, 0.9639], ["Be", 0.1342, 0.8144, 0.9061], ["O", 0.673, 0.8585, 0.6212], ["O", 0.0644, 0.9251, 0.7921], ["O", 0.7458, 0.0833, 0.8745], ["O", 0.3293, 0.1426, 0.9644], ["Sr", 0.6561, 0.6671, 0.6501], ["Be", 0.6881, 0.866, 0.7699], ["O", 0.2623, 0.4798, 0.8993], ["O", 0.0383, 0.0008, 0.9656], ["Sr", 0.8321, 0.4429, 0.6658], ["Sr", 0.5535, 0.1361, 0.7952], ["Be", 0.1126, 0.4717, 0.9023], ["O", 0.4476, 0.7388, 0.6887], ["O", 0.3681, 0.3565, 0.7501], ["O", 0.0116, 0.4749, 0.6223], ["O", 0.6709, 0.3232, 0.6206], ["Sr", 0.9799, 0.9066, 0.8521], ["Be", 0.1661, 0.9732, 0.9525], ["Sr", 0.8689, 0.1928, 0.7265], ["O", 0.0032, 0.0174, 0.6198], ["O", 0.3116, 0.6842, 0.9657], ["O", 0.8425, 0.5596, 0.8454], ["O", 0.2847, 0.7013, 0.8464], ["Be", 0.1493, 0.1578, 0.6314], ["O", 0.3225, 0.037, 0.7647], ["Be", 0.6043, 0.8575, 0.6978], ["O", 0.531, 0.0395, 0.6184], ["Sr", 0.2841, 0.5086, 0.6531], ["Sr", 0.6483, 0.5843, 0.8665], ["O", 0.0122, 0.3031, 0.6661], ["Sr", 0.0457, 0.8691, 0.6546], ["Sr", 0.853, 0.7725, 0.7288], ["O", 0.4261, 0.0721, 0.6919], ["O", 0.7355, 0.3374, 0.8851], ["O", 0.221, 0.345, 0.7038], ["Be", 0.1833, 0.8998, 0.7771], ["O", 0.5233, 0.6994, 0.8336], ["O", 0.5965, 0.7157, 0.7572], ["Be", 0.0185, 0.3444, 0.9529], ["O", 0.4707, 0.4789, 0.6227], ["O", 0.6383, 0.4893, 0.9166], ["Be", 0.5832, 0.3308, 0.8988], ["O", 0.1377, 0.3055, 0.6192], ["Sr", 0.8982, 0.1777, 0.7977], ["Be", 0.6728, 0.1779, 0.6305], ["Sr", 0.3813, 0.8688, 0.651], ["O", 0.1267, 0.4467, 0.8011], ["O", 0.7747, 0.8441, 0.8842], ["O", 0.4721, 0.3093, 0.8143], ["O", 0.1364, 0.8112, 0.8726], ["O", 0.5141, 0.8321, 0.8829], ["O", 0.4717, 0.3245, 0.8731], ["Be", 0.6829, 0.9158, 0.8792], ["O", 0.8471, 0.2923, 0.841], ["Sr", 0.1976, 0.4203, 0.8499], ["O", 0.6673, 0.8394, 0.9619]]}, "structure_after_r2scan": {"lattice_angstrom": [[9.228, 5.328, 0.0], [-9.228, 5.328, 0.0], [0.0, 0.0, 46.801]], "sites_fractional": [["Si", 0.0032, 0.4984, 0.587], ["Si", 0.1709, 0.8334, 0.5867], ["Si", 0.9973, 0.999, 0.5844], ["Si", 0.1622, 0.3284, 0.5835], ["Si", 0.3342, 0.6685, 0.5856], ["Si", 0.326, 0.1636, 0.5855], ["Si", 0.4938, 0.4951, 0.5879], ["Si", 0.6649, 0.8367, 0.587], ["Si", 0.5044, 0.0068, 0.584], ["Si", 0.6683, 0.3349, 0.5855], ["Si", 0.8367, 0.6675, 0.5886], ["Si", 0.8327, 0.1696, 0.5827], ["C", 0.1661, 0.6657, 0.5727], ["C", 0.3336, 0.0012, 0.5724], ["C", 0.1637, 0.1646, 0.5706], ["C", 0.3313, 0.4983, 0.5728], ["C", 0.5001, 0.8358, 0.5721], ["C", 0.4981, 0.3317, 0.5735], ["C", 0.6654, 0.6656, 0.575], ["C", 0.8315, 0.0003, 0.5719], ["C", 0.6684, 0.1709, 0.5703], ["C", 0.8361, 0.5018, 0.5738], ["C", 0.0011, 0.8328, 0.5733], ["C", 0.0003, 0.3343, 0.5709], ["Si", 0.1661, 0.6662, 0.5322], ["Si", 0.3331, 0.0, 0.5319], ["Si", 0.1662, 0.1661, 0.5311], ["Si", 0.3332, 0.4997, 0.5321], ["Si", 0.5, 0.8336, 0.5319], ["Si", 0.4996, 0.3331, 0.5324], ["Si", 0.6663, 0.6661, 0.5331], ["Si", 0.8327, 0.9996, 0.5316], ["Si", 0.6669, 0.1675, 0.5309], ["Si", 0.8343, 0.5008, 0.5326], ["Si", 0.0001, 0.8326, 0.5324], ["Si", 0.0002, 0.334, 0.5311], ["C", 0.1667, 0.5, 0.5184], ["C", 0.3333, 0.8333, 0.5184], ["C", 0.1667, 1.0, 0.5184], ["C", 0.3333, 0.3333, 0.5184], ["C", 0.5, 0.6667, 0.5184], ["C", 0.5, 0.1667, 0.5184], ["C", 0.6667, 0.5, 0.5184], ["C", 0.8333, 0.8333, 0.5184], ["C", 0.6667, 1.0, 0.5184], ["C", 0.8333, 0.3333, 0.5184], ["C", 0.0, 0.6667, 0.5184], ["C", 0.0, 0.1667, 0.5184], ["Si", 0.1667, 0.5, 0.478], ["Si", 0.3333, 0.8333, 0.478], ["Si", 0.1667, 1.0, 0.478], ["Si", 0.3333, 0.3333, 0.478], ["Si", 0.5, 0.6667, 0.478], ["Si", 0.5, 0.1667, 0.478], ["Si", 0.6667, 0.5, 0.478], ["Si", 0.8333, 0.8333, 0.478], ["Si", 0.6667, 1.0, 0.478], ["Si", 0.8333, 0.3333, 0.478], ["Si", 0.0, 0.6667, 0.478], ["Si", 0.0, 0.1667, 0.478], ["C", 0.1667, 0.6667, 0.4645], ["C", 0.3333, 0.0, 0.4645], ["C", 0.1667, 0.1667, 0.4645], ["C", 0.3333, 0.5, 0.4645], ["C", 0.5, 0.8333, 0.4645], ["C", 0.5, 0.3333, 0.4645], ["C", 0.6667, 0.6667, 0.4645], ["C", 0.8333, 0.0, 0.4645], ["C", 0.6667, 0.1667, 0.4645], ["C", 0.8333, 0.5, 0.4645], ["C", 0.0, 0.8333, 0.4645], ["C", 0.0, 0.3333, 0.4645], ["Si", 0.1667, 0.6667, 0.4241], ["Si", 0.3333, 0.0, 0.4241], ["Si", 0.1667, 0.1667, 0.4241], ["Si", 0.3333, 0.5, 0.4241], ["Si", 0.5, 0.8333, 0.4241], ["Si", 0.5, 0.3333, 0.4241], ["Si", 0.6667, 0.6667, 0.4241], ["Si", 0.8333, 0.0, 0.4241], ["Si", 0.6667, 0.1667, 0.4241], ["Si", 0.8333, 0.5, 0.4241], ["Si", 0.0, 0.8333, 0.4241], ["Si", 0.0, 0.3333, 0.4241], ["C", 1.0, 0.5, 0.4108], ["C", 0.1667, 0.8333, 0.4108], ["C", 0.0, 0.0, 0.4108], ["C", 0.1667, 0.3333, 0.4108], ["C", 0.3333, 0.6667, 0.4108], ["C", 0.3333, 0.1667, 0.4108], ["C", 0.5, 0.5, 0.4108], ["C", 0.6667, 0.8333, 0.4108], ["C", 0.5, 1.0, 0.4108], ["C", 0.6667, 0.3333, 0.4108], ["C", 0.8333, 0.6667, 0.4108], ["C", 0.8333, 0.1667, 0.4108], ["Si", 1.0, 0.5, 0.3704], ["Si", 0.1667, 0.8333, 0.3704], ["Si", 0.0, 0.0, 0.3704], ["Si", 0.1667, 0.3333, 0.3704], ["Si", 0.3333, 0.6667, 0.3704], ["Si", 0.3333, 0.1667, 0.3704], ["Si", 0.5, 0.5, 0.3704], ["Si", 0.6667, 0.8333, 0.3704], ["Si", 0.5, 1.0, 0.3704], ["Si", 0.6667, 0.3333, 0.3704], ["Si", 0.8333, 0.6667, 0.3704], ["Si", 0.8333, 0.1667, 0.3704], ["C", 0.1667, 0.6667, 0.3569], ["C", 0.3333, 0.0, 0.3569], ["C", 0.1667, 0.1667, 0.3569], ["C", 0.3333, 0.5, 0.3569], ["C", 0.5, 0.8333, 0.3569], ["C", 0.5, 0.3333, 0.3569], ["C", 0.6667, 0.6667, 0.3569], ["C", 0.8333, 0.0, 0.3569], ["C", 0.6667, 0.1667, 0.3569], ["C", 0.8333, 0.5, 0.3569], ["C", 0.0, 0.8333, 0.3569], ["C", 0.0, 0.3333, 0.3569], ["H", 0.1667, 0.6667, 0.334], ["H", 0.3333, 0.0, 0.334], ["H", 0.1667, 0.1667, 0.334], ["H", 0.3333, 0.5, 0.334], ["H", 0.5, 0.8333, 0.334], ["H", 0.5, 0.3333, 0.334], ["H", 0.6667, 0.6667, 0.334], ["H", 0.8333, 0.0, 0.334], ["H", 0.6667, 0.1667, 0.334], ["H", 0.8333, 0.5, 0.334], ["H", 0.0, 0.8333, 0.334], ["H", 0.0, 0.3333, 0.334], ["Si", 0.0026, 0.4999, 0.0013], ["Si", 0.1642, 0.83, 0.0021], ["Si", 0.0051, 0.9994, 0.9996], ["Si", 0.1658, 0.3336, 0.9996], ["Si", 0.3297, 0.6697, 0.0001], ["Si", 0.3308, 0.1609, 0.0005], ["Si", 0.4963, 0.4971, 0.9991], ["Si", 0.6649, 0.8335, 0.9973], ["Si", 0.5011, 0.0025, 0.9989], ["Si", 0.6632, 0.3305, 0.9998], ["Si", 0.826, 0.6577, 0.9988], ["Si", 0.8385, 0.1713, 0.0008], ["C", 0.1651, 0.6662, 0.015], ["C", 0.3327, 0.9975, 0.014], ["C", 0.168, 0.1674, 0.0132], ["C", 0.3328, 0.5015, 0.0123], ["C", 0.5005, 0.835, 0.0121], ["C", 0.497, 0.3308, 0.0131], ["C", 0.6638, 0.6655, 0.0121], ["C", 0.8348, 0.9993, 0.0116], ["C", 0.6678, 0.167, 0.0132], ["C", 0.8317, 0.4962, 0.0128], ["C", 0.9946, 0.8278, 0.0131], ["C", 0.0028, 0.3349, 0.0147], ["Si", 0.1664, 0.6665, 0.0545], ["Si", 0.3336, 0.9995, 0.054], ["Si", 0.1669, 0.167, 0.0536], ["Si", 0.3334, 0.5003, 0.0533], ["Si", 0.5004, 0.8339, 0.0531], ["Si", 0.4992, 0.3327, 0.0536], ["Si", 0.6661, 0.6668, 0.053], ["Si", 0.8334, 0.9993, 0.053], ["Si", 0.6668, 0.1668, 0.0536], ["Si", 0.8329, 0.4991, 0.0536], ["Si", 0.998, 0.8317, 0.0536], ["Si", 0.0007, 0.3338, 0.0543], ["C", 0.1667, 0.5, 0.0671], ["C", 0.3333, 0.8333, 0.0671], ["C", 0.1667, 1.0, 0.0671], ["C", 0.3333, 0.3333, 0.0671], ["C", 0.5, 0.6667, 0.0671], ["C", 0.5, 0.1667, 0.0671], ["C", 0.6667, 0.5, 0.0671], ["C", 0.8333, 0.8333, 0.0671], ["C", 0.6667, 1.0, 0.0671], ["C", 0.8333, 0.3333, 0.0671], ["C", 0.0, 0.6667, 0.0671], ["C", 0.0, 0.1667, 0.0671], ["Si", 0.1667, 0.5, 0.1076], ["Si", 0.3333, 0.8333, 0.1076], ["Si", 0.1667, 1.0, 0.1076], ["Si", 0.3333, 0.3333, 0.1076], ["Si", 0.5, 0.6667, 0.1076], ["Si", 0.5, 0.1667, 0.1076], ["Si", 0.6667, 0.5, 0.1076], ["Si", 0.8333, 0.8333, 0.1076], ["Si", 0.6667, 1.0, 0.1076], ["Si", 0.8333, 0.3333, 0.1076], ["Si", 0.0, 0.6667, 0.1076], ["Si", 0.0, 0.1667, 0.1076], ["C", 0.1667, 0.6667, 0.1211], ["C", 0.3333, 0.0, 0.1211], ["C", 0.1667, 0.1667, 0.1211], ["C", 0.3333, 0.5, 0.1211], ["C", 0.5, 0.8333, 0.1211], ["C", 0.5, 0.3333, 0.1211], ["C", 0.6667, 0.6667, 0.1211], ["C", 0.8333, 0.0, 0.1211], ["C", 0.6667, 0.1667, 0.1211], ["C", 0.8333, 0.5, 0.1211], ["C", 0.0, 0.8333, 0.1211], ["C", 0.0, 0.3333, 0.1211], ["Si", 0.1667, 0.6667, 0.1614], ["Si", 0.3333, 0.0, 0.1614], ["Si", 0.1667, 0.1667, 0.1614], ["Si", 0.3333, 0.5, 0.1614], ["Si", 0.5, 0.8333, 0.1614], ["Si", 0.5, 0.3333, 0.1614], ["Si", 0.6667, 0.6667, 0.1614], ["Si", 0.8333, 0.0, 0.1614], ["Si", 0.6667, 0.1667, 0.1614], ["Si", 0.8333, 0.5, 0.1614], ["Si", 0.0, 0.8333, 0.1614], ["Si", 0.0, 0.3333, 0.1614], ["C", 1.0, 0.5, 0.1747], ["C", 0.1667, 0.8333, 0.1747], ["C", 0.0, 0.0, 0.1747], ["C", 0.1667, 0.3333, 0.1747], ["C", 0.3333, 0.6667, 0.1747], ["C", 0.3333, 0.1667, 0.1747], ["C", 0.5, 0.5, 0.1747], ["C", 0.6667, 0.8333, 0.1747], ["C", 0.5, 1.0, 0.1747], ["C", 0.6667, 0.3333, 0.1747], ["C", 0.8333, 0.6667, 0.1747], ["C", 0.8333, 0.1667, 0.1747], ["Si", 1.0, 0.5, 0.2152], ["Si", 0.1667, 0.8333, 0.2152], ["Si", 0.0, 0.0, 0.2152], ["Si", 0.1667, 0.3333, 0.2152], ["Si", 0.3333, 0.6667, 0.2152], ["Si", 0.3333, 0.1667, 0.2152], ["Si", 0.5, 0.5, 0.2152], ["Si", 0.6667, 0.8333, 0.2152], ["Si", 0.5, 1.0, 0.2152], ["Si", 0.6667, 0.3333, 0.2152], ["Si", 0.8333, 0.6667, 0.2152], ["Si", 0.8333, 0.1667, 0.2152], ["C", 0.1667, 0.6667, 0.2287], ["C", 0.3333, 0.0, 0.2287], ["C", 0.1667, 0.1667, 0.2287], ["C", 0.3333, 0.5, 0.2287], ["C", 0.5, 0.8333, 0.2287], ["C", 0.5, 0.3333, 0.2287], ["C", 0.6667, 0.6667, 0.2287], ["C", 0.8333, 0.0, 0.2287], ["C", 0.6667, 0.1667, 0.2287], ["C", 0.8333, 0.5, 0.2287], ["C", 0.0, 0.8333, 0.2287], ["C", 0.0, 0.3333, 0.2287], ["H", 0.1667, 0.6667, 0.2515], ["H", 0.3333, 0.0, 0.2515], ["H", 0.1667, 0.1667, 0.2515], ["H", 0.3333, 0.5, 0.2515], ["H", 0.5, 0.8333, 0.2515], ["H", 0.5, 0.3333, 0.2515], ["H", 0.6667, 0.6667, 0.2515], ["H", 0.8333, 0.0, 0.2515], ["H", 0.6667, 0.1667, 0.2515], ["H", 0.8333, 0.5, 0.2515], ["H", 0.0, 0.8333, 0.2515], ["H", 0.0, 0.3333, 0.2515], ["Be", 0.1499, 0.6538, 0.8693], ["Sr", 0.0801, 0.5953, 0.7336], ["O", 0.1477, 0.6851, 0.9201], ["O", 0.9783, 0.3332, 0.9208], ["O", 0.2228, 0.7557, 0.7749], ["Sr", 0.3662, 0.889, 0.7276], ["O", 0.752, 0.8496, 0.6932], ["Sr", 0.6668, 0.5161, 0.7963], ["O", 0.8641, 0.3939, 0.7193], ["O", 0.8778, 0.9119, 0.7662], ["Sr", 0.8802, 0.4952, 0.9249], ["Be", 0.8521, 0.4111, 0.8597], ["O", 0.6457, 0.8963, 0.7957], ["Sr", 0.4434, 0.6523, 0.9305], ["Sr", 0.0286, 0.5997, 0.8116], ["O", 0.1553, 0.3337, 0.9645], ["Be", 0.1053, 0.252, 0.679], ["O", 0.3418, 0.6736, 0.6201], ["O", 0.2513, 0.5111, 0.7492], ["O", 0.6077, 0.9884, 0.707], ["O", 0.0671, 0.252, 0.7573], ["O", 0.8615, 0.5371, 0.7655], ["O", 0.8485, 0.6715, 0.6239], ["O", 0.4966, 0.4864, 0.9635], ["O", 0.0251, 0.508, 0.9661], ["O", 0.0943, 0.8017, 0.7063], ["O", 0.5306, 0.1223, 0.8478], ["Be", 0.5739, 0.0918, 0.6887], ["Be", 0.2137, 0.3452, 0.7366], ["Be", 0.4862, 0.2452, 0.8457], ["Sr", 0.4826, 0.2771, 0.6544], ["O", 0.6434, 0.4965, 0.6867], ["O", 0.0035, 0.1446, 0.8457], ["Be", 0.6641, 0.8006, 0.8196], ["Sr", 0.8504, 0.8354, 0.9347], ["O", 0.1261, 0.1304, 0.6662], ["Be", 0.1687, 0.6807, 0.9536], ["O", 0.7991, 0.6259, 0.9635], ["Sr", 0.2368, 0.1041, 0.7142], ["Sr", 0.2885, 0.2748, 0.927], ["O", 0.8644, 0.2009, 0.9666], ["Be", 0.9264, 0.8619, 0.7929], ["O", 0.752, 0.2382, 0.7667], ["Be", 0.8775, 0.1605, 0.8574], ["O", 0.4953, 0.1708, 0.9187], ["Be", 0.1454, 0.4039, 0.7715], ["Sr", 0.8292, 0.0318, 0.6536], ["O", 0.188, 0.8363, 0.6214], ["Sr", 0.243, 0.1786, 0.7875], ["Be", 0.4381, 0.7266, 0.858], ["O", 0.0315, 0.4891, 0.8729], ["Be", 0.4838, 0.1573, 0.952], ["O", 0.6766, 0.1744, 0.6645], ["Be", 0.9944, 0.3207, 0.6311], ["Sr", 0.4787, 0.5322, 0.7205], ["O", 0.1343, 0.9387, 0.9182], ["Be", 0.6874, 0.1857, 0.8621], ["Sr", 0.3883, 0.9671, 0.8859], ["O", 0.1598, 0.8232, 0.9667], ["O", 0.2928, 0.1587, 0.6202], ["O", 0.51, 0.0312, 0.9642], ["Be", 0.8088, 0.3853, 0.7508], ["Sr", 0.3822, 0.6677, 0.7913], ["O", 0.8326, 0.1919, 0.6183], ["O", 0.8039, 0.7889, 0.8166], ["Sr", 0.7133, 0.1285, 0.9276], ["Be", 0.6338, 0.4782, 0.951], ["O", 0.6408, 0.329, 0.964], ["Be", 0.1228, 0.7997, 0.9059], ["O", 0.6692, 0.8532, 0.6216], ["O", 0.0802, 0.8874, 0.7988], ["O", 0.7393, 0.0634, 0.876], ["O", 0.3279, 0.1365, 0.9647], ["Sr", 0.6557, 0.665, 0.6511], ["Be", 0.7113, 0.8297, 0.7731], ["O", 0.2495, 0.4549, 0.8993], ["O", 0.0365, 0.9958, 0.9651], ["Sr", 0.8419, 0.4379, 0.6668], ["Sr", 0.5408, 0.1081, 0.7962], ["Be", 0.0958, 0.4372, 0.9006], ["O", 0.4558, 0.7161, 0.6874], ["O", 0.3371, 0.3097, 0.7461], ["O", 0.0113, 0.4734, 0.6222], ["O", 0.6729, 0.3227, 0.6209], ["Sr", 0.9903, 0.9105, 0.8561], ["Be", 0.1594, 0.9618, 0.9521], ["Sr", 0.8528, 0.1698, 0.7246], ["O", 0.0026, 0.012, 0.6196], ["O", 0.3092, 0.6798, 0.9657], ["O", 0.8169, 0.5171, 0.841], ["O", 0.2822, 0.6816, 0.8495], ["Be", 0.1463, 0.1527, 0.6312], ["O", 0.317, 0.0256, 0.7639], ["Be", 0.605, 0.8454, 0.6969], ["O", 0.5314, 0.0387, 0.6185], ["Sr", 0.2873, 0.5008, 0.6527], ["Sr", 0.652, 0.5707, 0.8683], ["O", 0.0045, 0.3005, 0.6654], ["Sr", 0.0436, 0.8596, 0.6535], ["Sr", 0.8411, 0.7274, 0.7265], ["O", 0.4194, 0.0692, 0.6905], ["O", 0.7248, 0.3175, 0.8847], ["O", 0.2065, 0.3381, 0.7028], ["Be", 0.2011, 0.8866, 0.7792], ["O", 0.5292, 0.6856, 0.8366], ["O", 0.6139, 0.6744, 0.7621], ["Be", 0.0129, 0.3335, 0.9533], ["O", 0.4743, 0.4774, 0.6231], ["O", 0.6347, 0.4742, 0.9169], ["Be", 0.5745, 0.3128, 0.8989], ["O", 0.1344, 0.3004, 0.6192], ["Sr", 0.8927, 0.1644, 0.798], ["Be", 0.6739, 0.177, 0.6303], ["Sr", 0.3864, 0.8626, 0.6502], ["O", 0.1378, 0.4336, 0.8024], ["O", 0.7747, 0.8297, 0.8853], ["O", 0.4649, 0.2854, 0.8147], ["O", 0.122, 0.7853, 0.8726], ["O", 0.5111, 0.8123, 0.8857], ["O", 0.4635, 0.3101, 0.8732], ["Be", 0.6789, 0.8976, 0.881], ["O", 0.8304, 0.2616, 0.8413], ["Sr", 0.2133, 0.4005, 0.85], ["O", 0.6618, 0.8339, 0.9621]]}, "definitions": "The barrier for holes is the channel's valence edge less the insulator's, and that for electrons is the insulator's conduction edge less the channel's. By our own rule, the glass's valence edge passes over one filled level for every 20 anions, which in oxides usually puts it 0.2 to 0.7 eV under the highest, and with nitrogen can put it further. Its conduction edge passes over up to as many empty levels that are spread over fewer than ten atoms.", "run_times": ["r²SCAN and HSE06 on the channel's crystal (8 atoms): 8 s on 16 vCPUs (Intel Xeon).", "melt, quench and vibrations of the glass with PET-MAD, 6 runs (120 atoms): 1,583 to 2,752 s each on 4 vCPUs (AMD EPYC, Intel Xeon).", "r²SCAN relaxation of the glass in the DFT code, 6 runs (120 atoms): 134 to 917 s each on 16 vCPUs (Intel Xeon).", "levels of the glass in the DFT code, once with HSE06 and twice with dielectric-dependent PBE0, 6 runs (120 atoms): 312 to 503 s each on 16 vCPUs (Intel Xeon).", "melt and quench of the insulator on the channel with PET-MAD, 10 runs (292 atoms): 798 to 3,548 s each on 16 vCPUs (AMD EPYC, Intel Xeon).", "r²SCAN relaxation of the stack in the DFT code, 10 runs (388 atoms): 260 to 775 s each on 16 vCPUs (Intel Xeon)."]}